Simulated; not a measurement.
{"formula": "Bi2Pd3O8", "space_group": "C2/m", "property": "magnetic ground state among collinear orders", "method": {"name": "r²SCAN", "program": "dft", "known_error": "On insulators without a U in our tests, it told rightly whether a magnet has a net moment or is an antiferromagnet in 124 of 135, missed measured ordered moments by 0.4 μB on average, and gave an order to 9 of 22 that really have none. Its competing phases and elements may have used any of our builds. Put on one zero, their energies agreed within 0.13 meV per atom in nine of ten, but about one magnetic run in fifty ended in another state."}, "notes": ["The moments are spins alone, and a site's is that within a sphere whose radius is about 0.4 of its atom's shortest bond.", "A label such as Pd1 counts that element's sites, in the structure's order.", "The values with spin–orbit coupling rest on a further run, with no atom moved and the spins started along c. All the others leave it out."], "caution": "Some of these results are doubtful; see the notes after them.", "structure": {"cell": {"a": 11.359, "b": 6.097, "c": 5.574, "beta": 111.67}, "sites": [["Bi", "4i", 0.2842, 0, 0.843], ["Pd", "2a", 0, 0, 0], ["Pd", "4h", 0, 0.2518, 0.5], ["O", "4i", 0.0965, 0, 0.4199], ["O", "4i", 0.4051, 0, 0.5766], ["O", "8j", 0.1201, 0.2318, 0.8714]], "relaxed_in": "r²SCAN", "starting_structure": "a calculated one from the Alexandria database"}, "values": {"magnetic_order": "antiferromagnetic", "kind_of_order_is_decided_in_this_method": true, "net_moment_μB_per_formula_unit": 0.0, "site_moments_μB": {"Pd1": [1.21, -1.21], "O1": [0.1, -0.1], "O3": [0.08, -0.08]}, "with_spin_orbit": {"sizes_of_spin_moments_μB": {"Pd": {"from": 0.0, "to": 1.19}}}, "without_it_on_the_same_k_points": {"sizes_of_spin_moments_μB": {"Pd": {"from": 0.0, "to": 1.21}}}, "list_of_orders": [{"order": "the ground state's order (spins opposed in none of the Pd1–Pd1 pairs at 5.58 Å, none at 6.09 Å and all at 6.44 Å)", "energy_meV_per_magnetic_atom": -13.4}, {"order": "spins opposed in all of the Pd1–Pd1 pairs at 5.58 Å, none at 6.09 Å and none at 6.44 Å", "energy_meV_per_magnetic_atom": -11.2}, {"order": "spins opposed in none of the Pd1–Pd1 pairs at 5.58 Å, all at 6.09 Å and half at 6.44 Å", "energy_meV_per_magnetic_atom": -9.4}, {"order": "spins opposed in all of the Pd1–Pd1 pairs at 5.58 Å, all at 6.09 Å and half at 6.44 Å", "energy_meV_per_magnetic_atom": -9.0}, {"order": "parallel spins", "energy_meV_per_magnetic_atom": 0}]}, "ground_state": {"method": "r²SCAN", "program": "dft", "energy_above_hull_meV_per_atom": 110}, "notes_on_the_results": {"notes": ["By their coarse meshes of k-points, the list's energies can be several meV off.", "Spins are parallel out to 6.10 Å, and opposed in all of the Pd1–Pd1 pairs at 6.45 Å and in all at 7.02 Å. The spins form alternating (100) layers, 5.3 Å apart.", "This is the lowest state found from seven collinear starts. The list's distances and energies, per magnetic atom, are from rougher runs with fewer k-points, on the structure relaxed from parallel spins. With the two compared states relaxed and with the full k-points, this state lies 13.7 meV per magnetic atom below parallel spins. The list leaves out further states, from −3.7 up. The atoms that count as magnetic here are 1/3 of the Pd.", "The ground state's band edges weren't searched for again with spin–orbit coupling, so its gap with that may be too wide.", "Without a U, the gap in r²SCAN of a compound with moments on an open d shell can be several times too narrow."]}}